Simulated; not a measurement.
{"formula": "PtAgSb6", "space_group": "C2/m", "property": "plasma frequency and Fermi velocity", "method": {"name": "r²SCAN+rVV10", "program": "The DFT code and BoltzTraP2 26.3.1", "known_error": "In our tests on 28 metals, its plasma frequencies missed the measured ones by 13% in the median and were mostly too high, most of all in the magnets Fe and FeSn, at 1.7 and 2.6 times the measured."}, "notes": ["BoltzTraP2 interpolated the bands from 1025 irreducible k-points. The sums over the Fermi surface are at 300 K, without spin–orbit coupling. The plasma frequency is Drude's, unscreened. All electrons are taken to have one mean free path λ, which isn't calculated. Correlations that make electrons heavier are left out."], "structure": {"cell": {"a": 13.483, "b": 9.533, "c": 9.648, "beta": 134.26}, "sites": [["Pt", "4e", 0.25, 0.25, 0], ["Ag", "4f", 0.25, 0.25, 0.5], ["Sb", "4i", 0.1395, 0, 0.2917], ["Sb", "4i", 0.1607, 0, 0.0126], ["Sb", "8j", 0.0064, 0.3475, 0.8557], ["Sb", "8j", 0.15, 0.1523, 0.6591]], "relaxed_in": "r²SCAN+rVV10", "starting_structure": "a calculated one from the Alexandria database"}, "values": {"plasma_frequency_eV": 3.28, "rms_fermi_velocity_1e5_m_per_s": 5.25, "resistivity_times_mean_free_path_1e-16_ohm_m2": 25.6, "lowest_plasma_frequency_eV": 2.92, "highest_plasma_frequency_eV": 3.68, "resistivity_times_mean_free_path_along_best_axis_1e-16_ohm_m2": 21.0, "resistivity_times_mean_free_path_along_worst_axis_1e-16_ohm_m2": 30.5}, "ground_state": {"method": "r²SCAN+rVV10", "program": "dft", "energy_above_hull_meV_per_atom": 120, "magnetic_order": "none"}, "notes_on_the_results": {"notes": ["The plasma frequency is 3.68 eV along b, 3.18 at 13° from c and 2.92 at 13° from the normal to the bc plane, with a root mean square of 3.28. On their own k-mesh, these sums have 0.41 states per eV and atom at the Fermi level.", "The resistivity times λ is 21.0 × 10⁻¹⁶ Ω m² along b, 27.1 at 22° from c and 30.5 at 22° from the normal to the bc plane, with a harmonic mean of 25.6."]}, "run_times": {"this_property": ["r²SCAN+rVV10 single point with band energies, 7 runs (16 atoms, 105 k-points): from 41 s (bands at 55 k-points) to 4.4 min (bands at 320 k-points) on 16 vCPUs, summing to 11 min.", "BoltzTraP2, band interpolation and Boltzmann transport, 4 runs (16 atoms, 6 bands): from 3 s (55 irreducible k-points) to 7 s (1,025 irreducible k-points) on 4 vCPUs (Intel Xeon), summing to 18 s.", "Together these used 3.1 vCPU-hours."]}}